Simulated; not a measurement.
{"material": "amorphous Nd₀.₆B₀.₄O₁.₀₉N₀.₂₇ on GaN", "family": "amorphous insulators on GaN and silicon carbide", "design": {"channel": "GaN", "host": "Nd", "guest": "B", "share": 0.4, "nitrogen": 0.2}, "what": "one periodic stack of amorphous Nd₀.₆B₀.₄O₁.₀₉N₀.₂₇ and GaN(0001), with two interfaces", "formula": "Ga120Nd29B19H18N134O60", "method": "Quenched from the melt with the learned potential PET-MAD, and partly relaxed in r²SCAN (our DFT code) with the channel's inner planes held. The barriers use this stack's line-up, HSE06 edges for the channel, and dielectric-dependent PBE0 edges for the vibrating glass. The channel is two mirrored halves, whose backs are capped with hydrogen and face each other across a gap.", "check_against_measurements": {"summary": "Barriers for holes were compared with 18 photoemission values from three groups, mostly of simple oxides on GaN. A change of insulator within one group's values was 0.63 eV off, against 1.03 eV for predicting no change, but among the metal oxides alone it was hardly better than predicting no change. Barriers for electrons failed the same check (1.6 eV off, no better than no change), and oxynitrides, the interface's own dipole and the other properties are unchecked.", "properties": {"barrier for holes": {"bar": "missed, with an error in a change of 0.63 eV, where 0.5 was allowed and predicting no change gives 1.03", "least_change_taken_as_resolved": "0.65 eV"}}, "failed": {"barrier for electrons": "an error in a change of 1.63 eV, against a bar of 0.50 and 1.60 for predicting no change"}}, "known_limit": "Against 12 measured cases on GaN and SiC, ten of this method's conduction edges were within about 0.8 eV, as often high as low. MgO's was about 3 eV too low, and that of an oxide of Al and Ti 1.5 eV too high. So a change in the barrier for electrons between insulators was no better than predicting none. Where our DFT code holds a lanthanide's 4f shell in the core, it uses pslibrary's PAW files with an added f projector. That projector was set by agreement with VASP, so a repeat in VASP isn't wholly independent.", "caveats": ["The learned potential treated Nd as La. DFT has Nd with its 4f shell in the core, so the edges leave out any 4f levels.", "By our own rule, a cell is partly crystallised if its cations' strongest Bragg peak is over half a perfect crystal's. Glassy ones have 0.15 to 0.4 of it, and some lie between.", "The hybrid's gaps of these glasses can miss those of real films by about 2 eV either way. Silica's is 9.9 eV against a measured 8.9 (Afanas'ev and Stesmans, 2000), and MgO's barriers on GaN are 2.3 eV for holes and 0.1 for electrons, against a measured 1.2 and 2.8 (Supardan and colleagues, 2019)."], "quench_ps": 13.8, "partly_crystallised": false, "strongest_bragg_peak_of_the_cations": 0.14, "barriers_ev": {"electrons": 1.375, "holes": 0.661}, "r2scan_gap_at_one_k_point_ev": 1.733, "largest_force_left_ev_angstrom": 0.692, "structure_from_learned_potential": {"lattice_angstrom": [[9.567, 5.524, 0.0], [-9.567, 5.524, 0.0], [0.0, 0.0, 47.239]], "sites_fractional": [["Ga", 0.0024, 0.5011, 0.5909], ["Ga", 0.1683, 0.8286, 0.5918], ["Ga", 0.9996, 0.991, 0.5927], ["Ga", 0.1637, 0.3318, 0.5897], ["Ga", 0.3381, 0.6676, 0.5914], ["Ga", 0.3362, 0.1646, 0.5924], ["Ga", 0.497, 0.4954, 0.5936], ["Ga", 0.6708, 0.8339, 0.5983], ["Ga", 0.5053, 0.0047, 0.5983], ["Ga", 0.6757, 0.3466, 0.5955], ["Ga", 0.8324, 0.6628, 0.5922], ["Ga", 0.8361, 0.1708, 0.5973], ["N", 0.1719, 0.6652, 0.5789], ["N", 0.3359, 0.9966, 0.5808], ["N", 0.1647, 0.1627, 0.5808], ["N", 0.3341, 0.4989, 0.5785], ["N", 0.5063, 0.8369, 0.5823], ["N", 0.5021, 0.3338, 0.5802], ["N", 0.664, 0.6652, 0.5819], ["N", 0.8354, 0.0012, 0.5826], ["N", 0.6702, 0.1729, 0.5826], ["N", 0.8388, 0.5031, 0.5784], ["N", 0.0008, 0.8292, 0.5782], ["N", 0.9972, 0.3315, 0.5797], ["Ga", 0.1674, 0.6666, 0.5379], ["Ga", 0.3348, 0.9994, 0.5392], ["Ga", 0.1664, 0.1653, 0.5386], ["Ga", 0.3342, 0.5004, 0.5377], ["Ga", 0.5021, 0.8353, 0.54], ["Ga", 0.5011, 0.3339, 0.5389], ["Ga", 0.666, 0.6672, 0.5396], ["Ga", 0.8329, 0.0003, 0.5401], ["Ga", 0.6671, 0.1677, 0.5406], ["Ga", 0.833, 0.4998, 0.538], ["Ga", 0.9999, 0.8326, 0.5378], ["Ga", 0.998, 0.3321, 0.5384], ["N", 0.0, 0.5, 0.5254], ["N", 0.1667, 0.8333, 0.5254], ["N", 0.0, 0.0, 0.5254], ["N", 0.1667, 0.3333, 0.5254], ["N", 0.3333, 0.6667, 0.5254], ["N", 0.3333, 0.1667, 0.5254], ["N", 0.5, 0.5, 0.5254], ["N", 0.6667, 0.8333, 0.5254], ["N", 0.5, 0.0, 0.5254], ["N", 0.6667, 0.3333, 0.5254], ["N", 0.8333, 0.6667, 0.5254], ["N", 0.8333, 0.1667, 0.5254], ["Ga", 0.0, 0.5, 0.484], ["Ga", 0.1667, 0.8333, 0.484], ["Ga", 0.0, 0.0, 0.484], ["Ga", 0.1667, 0.3333, 0.484], ["Ga", 0.3333, 0.6667, 0.484], ["Ga", 0.3333, 0.1667, 0.484], ["Ga", 0.5, 0.5, 0.484], ["Ga", 0.6667, 0.8333, 0.484], ["Ga", 0.5, 0.0, 0.484], ["Ga", 0.6667, 0.3333, 0.484], ["Ga", 0.8333, 0.6667, 0.484], ["Ga", 0.8333, 0.1667, 0.484], ["N", 0.1667, 0.6667, 0.4704], ["N", 0.3333, 1.0, 0.4704], ["N", 0.1667, 0.1667, 0.4704], ["N", 0.3333, 0.5, 0.4704], ["N", 0.5, 0.8333, 0.4704], ["N", 0.5, 0.3333, 0.4704], ["N", 0.6667, 0.6667, 0.4704], ["N", 0.8333, 1.0, 0.4704], ["N", 0.6667, 0.1667, 0.4704], ["N", 0.8333, 0.5, 0.4704], ["N", 0.0, 0.8333, 0.4704], ["N", 1.0, 0.3333, 0.4704], ["Ga", 0.1667, 0.6667, 0.429], ["Ga", 0.3333, 1.0, 0.429], ["Ga", 0.1667, 0.1667, 0.429], ["Ga", 0.3333, 0.5, 0.429], ["Ga", 0.5, 0.8333, 0.429], ["Ga", 0.5, 0.3333, 0.429], ["Ga", 0.6667, 0.6667, 0.429], ["Ga", 0.8333, 1.0, 0.429], ["Ga", 0.6667, 0.1667, 0.429], ["Ga", 0.8333, 0.5, 0.429], ["Ga", 0.0, 0.8333, 0.429], ["Ga", 1.0, 0.3333, 0.429], ["N", 0.0, 0.5, 0.4155], ["N", 0.1667, 0.8333, 0.4155], ["N", 0.0, 0.0, 0.4155], ["N", 0.1667, 0.3333, 0.4155], ["N", 0.3333, 0.6667, 0.4155], ["N", 0.3333, 0.1667, 0.4155], ["N", 0.5, 0.5, 0.4155], ["N", 0.6667, 0.8333, 0.4155], ["N", 0.5, 0.0, 0.4155], ["N", 0.6667, 0.3333, 0.4155], ["N", 0.8333, 0.6667, 0.4155], ["N", 0.8333, 0.1667, 0.4155], ["Ga", 0.0, 0.5, 0.374], ["Ga", 0.1667, 0.8333, 0.374], ["Ga", 0.0, 0.0, 0.374], ["Ga", 0.1667, 0.3333, 0.374], ["Ga", 0.3333, 0.6667, 0.374], ["Ga", 0.3333, 0.1667, 0.374], ["Ga", 0.5, 0.5, 0.374], ["Ga", 0.6667, 0.8333, 0.374], ["Ga", 0.5, 0.0, 0.374], ["Ga", 0.6667, 0.3333, 0.374], ["Ga", 0.8333, 0.6667, 0.374], ["Ga", 0.8333, 0.1667, 0.374], ["N", 0.1667, 0.6667, 0.3605], ["N", 0.3333, 1.0, 0.3605], ["N", 0.1667, 0.1667, 0.3605], ["N", 0.3333, 0.5, 0.3605], ["N", 0.5, 0.8333, 0.3605], ["N", 0.5, 0.3333, 0.3605], ["N", 0.6667, 0.6667, 0.3605], ["N", 0.8333, 1.0, 0.3605], ["N", 0.6667, 0.1667, 0.3605], ["N", 0.8333, 0.5, 0.3605], ["N", 0.0, 0.8333, 0.3605], ["N", 1.0, 0.3333, 0.3605], ["H", 0.3333, 1.0, 0.3389], ["H", 0.1667, 0.1667, 0.3389], ["H", 0.3333, 0.5, 0.3389], ["H", 0.5, 0.8333, 0.3389], ["H", 0.6667, 0.6667, 0.3389], ["H", 0.6667, 0.1667, 0.3389], ["H", 0.8333, 0.5, 0.3389], ["H", 0.0, 0.8333, 0.3389], ["H", 1.0, 0.3333, 0.3389], ["Ga", 0.0056, 0.5023, 0.0022], ["Ga", 0.1646, 0.833, 0.9992], ["Ga", 0.9981, 0.9999, 0.997], ["Ga", 0.1631, 0.3301, 0.008], ["Ga", 0.3307, 0.6667, 0.0003], ["Ga", 0.3304, 0.1647, 0.0035], ["Ga", 0.4894, 0.4882, 0.0038], ["Ga", 0.6648, 0.8314, 0.9991], ["Ga", 0.497, 0.9986, 0.9967], ["Ga", 0.6709, 0.3356, 0.0019], ["Ga", 0.8372, 0.6695, 0.0016], ["Ga", 0.8289, 0.1642, 0.993], ["N", 0.1684, 0.6703, 0.0147], ["N", 0.3328, 0.9984, 0.0132], ["N", 0.1636, 0.1641, 0.0149], ["N", 0.3292, 0.499, 0.0153], ["N", 0.498, 0.8328, 0.0124], ["N", 0.5008, 0.3289, 0.0154], ["N", 0.6608, 0.66, 0.0129], ["N", 0.8314, 0.0016, 0.0112], ["N", 0.6664, 0.1642, 0.0115], ["N", 0.8384, 0.5021, 0.0144], ["N", 0.0015, 0.8386, 0.0137], ["N", 0.9934, 0.3271, 0.0128], ["Ga", 0.1673, 0.6681, 0.0555], ["Ga", 0.3338, 0.9985, 0.0547], ["Ga", 0.1655, 0.164, 0.0563], ["Ga", 0.3339, 0.5018, 0.0567], ["Ga", 0.5002, 0.8341, 0.0542], ["Ga", 0.5007, 0.3326, 0.0563], ["Ga", 0.6668, 0.6671, 0.0549], ["Ga", 0.8338, 0.0013, 0.0532], ["Ga", 0.6669, 0.1649, 0.0537], ["Ga", 0.8339, 0.5006, 0.0556], ["Ga", 0.0011, 0.8351, 0.0548], ["Ga", 0.9961, 0.3314, 0.0553], ["N", 0.0, 0.5, 0.0685], ["N", 0.1667, 0.8333, 0.0685], ["N", 0.0, 0.0, 0.0685], ["N", 0.1667, 0.3333, 0.0685], ["N", 0.3333, 0.6667, 0.0685], ["N", 0.3333, 0.1667, 0.0685], ["N", 0.5, 0.5, 0.0685], ["N", 0.6667, 0.8333, 0.0685], ["N", 0.5, 0.0, 0.0685], ["N", 0.6667, 0.3333, 0.0685], ["N", 0.8333, 0.6667, 0.0685], ["N", 0.8333, 0.1667, 0.0685], ["Ga", 0.0, 0.5, 0.11], ["Ga", 0.1667, 0.8333, 0.11], ["Ga", 0.0, 0.0, 0.11], ["Ga", 0.1667, 0.3333, 0.11], ["Ga", 0.3333, 0.6667, 0.11], ["Ga", 0.3333, 0.1667, 0.11], ["Ga", 0.5, 0.5, 0.11], ["Ga", 0.6667, 0.8333, 0.11], ["Ga", 0.5, 0.0, 0.11], ["Ga", 0.6667, 0.3333, 0.11], ["Ga", 0.8333, 0.6667, 0.11], ["Ga", 0.8333, 0.1667, 0.11], ["N", 0.1667, 0.6667, 0.1235], ["N", 0.3333, 1.0, 0.1235], ["N", 0.1667, 0.1667, 0.1235], ["N", 0.3333, 0.5, 0.1235], ["N", 0.5, 0.8333, 0.1235], ["N", 0.5, 0.3333, 0.1235], ["N", 0.6667, 0.6667, 0.1235], ["N", 0.8333, 1.0, 0.1235], ["N", 0.6667, 0.1667, 0.1235], ["N", 0.8333, 0.5, 0.1235], ["N", 0.0, 0.8333, 0.1235], ["N", 1.0, 0.3333, 0.1235], ["Ga", 0.1667, 0.6667, 0.1649], ["Ga", 0.3333, 1.0, 0.1649], ["Ga", 0.1667, 0.1667, 0.1649], ["Ga", 0.3333, 0.5, 0.1649], ["Ga", 0.5, 0.8333, 0.1649], ["Ga", 0.5, 0.3333, 0.1649], ["Ga", 0.6667, 0.6667, 0.1649], ["Ga", 0.8333, 1.0, 0.1649], ["Ga", 0.6667, 0.1667, 0.1649], ["Ga", 0.8333, 0.5, 0.1649], ["Ga", 0.0, 0.8333, 0.1649], ["Ga", 1.0, 0.3333, 0.1649], ["N", 0.0, 0.5, 0.1785], ["N", 0.1667, 0.8333, 0.1785], ["N", 0.0, 0.0, 0.1785], ["N", 0.1667, 0.3333, 0.1785], ["N", 0.3333, 0.6667, 0.1785], ["N", 0.3333, 0.1667, 0.1785], ["N", 0.5, 0.5, 0.1785], ["N", 0.6667, 0.8333, 0.1785], ["N", 0.5, 0.0, 0.1785], ["N", 0.6667, 0.3333, 0.1785], ["N", 0.8333, 0.6667, 0.1785], ["N", 0.8333, 0.1667, 0.1785], ["Ga", 0.0, 0.5, 0.2199], ["Ga", 0.1667, 0.8333, 0.2199], ["Ga", 0.0, 0.0, 0.2199], ["Ga", 0.1667, 0.3333, 0.2199], ["Ga", 0.3333, 0.6667, 0.2199], ["Ga", 0.3333, 0.1667, 0.2199], ["Ga", 0.5, 0.5, 0.2199], ["Ga", 0.6667, 0.8333, 0.2199], ["Ga", 0.5, 0.0, 0.2199], ["Ga", 0.6667, 0.3333, 0.2199], ["Ga", 0.8333, 0.6667, 0.2199], ["Ga", 0.8333, 0.1667, 0.2199], ["N", 0.1667, 0.6667, 0.2335], ["N", 0.3333, 1.0, 0.2335], ["N", 0.1667, 0.1667, 0.2335], ["N", 0.3333, 0.5, 0.2335], ["N", 0.5, 0.8333, 0.2335], ["N", 0.5, 0.3333, 0.2335], ["N", 0.6667, 0.6667, 0.2335], ["N", 0.8333, 1.0, 0.2335], ["N", 0.6667, 0.1667, 0.2335], ["N", 0.8333, 0.5, 0.2335], ["N", 0.0, 0.8333, 0.2335], ["N", 1.0, 0.3333, 0.2335], ["H", 0.3333, 1.0, 0.2551], ["H", 0.1667, 0.1667, 0.2551], ["H", 0.3333, 0.5, 0.2551], ["H", 0.5, 0.8333, 0.2551], ["H", 0.6667, 0.6667, 0.2551], ["H", 0.6667, 0.1667, 0.2551], ["H", 0.8333, 0.5, 0.2551], ["H", 0.0, 0.8333, 0.2551], ["H", 1.0, 0.3333, 0.2551], ["B", 0.4237, 0.3109, 0.9525], ["Nd", 0.9139, 0.2405, 0.8553], ["O", 0.8313, 0.0108, 0.8941], ["O", 0.7404, 0.0857, 0.805], ["B", 0.6255, 0.3066, 0.9401], ["Nd", 0.1963, 0.1864, 0.6608], ["O", 0.3641, 0.7882, 0.7107], ["O", 0.9364, 0.1024, 0.6894], ["O", 0.7813, 0.5909, 0.9047], ["Nd", 0.6251, 0.7729, 0.749], ["O", 0.4386, 0.4308, 0.965], ["Nd", 0.0336, 0.1661, 0.9233], ["O", 0.2173, 0.7564, 0.7749], ["O", 0.0253, 0.0419, 0.9597], ["N", 0.1619, 0.2644, 0.8266], ["O", 0.9357, 0.6821, 0.7984], ["O", 0.252, 0.7464, 0.8243], ["O", 0.0496, 0.5108, 0.9639], ["Nd", 0.2633, 0.1013, 0.8414], ["O", 0.7363, 0.5627, 0.8471], ["B", 0.2237, 0.3712, 0.8482], ["O", 0.0318, 0.8727, 0.8588], ["O", 0.2236, 0.9316, 0.806], ["O", 0.6923, 0.3791, 0.9638], ["O", 0.1913, 0.9125, 0.7295], ["O", 0.7104, 0.5079, 0.78], ["O", 0.1517, 0.0581, 0.8923], ["O", 0.4311, 0.4853, 0.6327], ["O", 0.0145, 0.9344, 0.6316], ["B", 0.4342, 0.9721, 0.8784], ["O", 0.6923, 0.8425, 0.6373], ["O", 0.1148, 0.8312, 0.902], ["O", 0.5297, 0.5245, 0.7305], ["O", 0.4761, 0.7008, 0.7914], ["O", 0.0832, 0.6305, 0.6733], ["B", 0.2333, 0.8146, 0.8015], ["O", 0.6887, 0.2491, 0.9234], ["N", 0.914, 0.3141, 0.9057], ["O", 0.8087, 0.3186, 0.7592], ["N", 0.0638, 0.9809, 0.6958], ["Nd", 0.6325, 0.9442, 0.927], ["O", 0.5706, 0.6957, 0.9043], ["Nd", 0.3362, 0.6029, 0.8905], ["B", 0.8503, 0.6091, 0.7765], ["O", 0.304, 0.6182, 0.9624], ["O", 0.3977, 0.3042, 0.6895], ["Nd", 0.5262, 0.2226, 0.661], ["O", 0.3279, 0.1845, 0.964], ["Nd", 0.4728, 0.5513, 0.6844], ["Nd", 0.6589, 0.2845, 0.8033], ["O", 0.0094, 0.4438, 0.8264], ["Nd", 0.6975, 0.4287, 0.7277], ["B", 0.7551, 0.5404, 0.6468], ["B", 0.6411, 0.0374, 0.7822], ["O", 0.0764, 0.5471, 0.8871], ["O", 0.4984, 0.2447, 0.7488], ["B", 0.2212, 0.2697, 0.7993], ["N", 0.1176, 0.7775, 0.6321], ["N", 0.8581, 0.6784, 0.6336], ["O", 0.1815, 0.3703, 0.6295], ["N", 0.0683, 0.4294, 0.7553], ["Nd", 0.9846, 0.6461, 0.933], ["O", 0.2913, 0.0048, 0.685], ["O", 0.7168, 0.5544, 0.6753], ["B", 0.0962, 0.9199, 0.885], ["Nd", 0.513, 0.8609, 0.8283], ["N", 0.1613, 0.461, 0.9253], ["Nd", 0.6967, 0.0209, 0.6672], ["Nd", 0.4679, 0.0212, 0.7347], ["O", 0.8512, 0.9019, 0.7659], ["O", 0.6167, 0.1438, 0.6972], ["Nd", 0.6405, 0.6054, 0.9411], ["O", 0.1635, 0.3424, 0.8744], ["N", 0.4522, 0.8622, 0.8824], ["Nd", 0.5532, 0.5471, 0.816], ["B", 0.1746, 0.5293, 0.9516], ["O", 0.654, 0.8119, 0.9605], ["Nd", 0.0536, 0.8988, 0.7697], ["B", 0.0619, 0.6353, 0.6447], ["Nd", 0.9128, 0.141, 0.7669], ["O", 0.324, 0.3927, 0.7868], ["N", 0.5051, 0.3091, 0.9286], ["B", 0.9998, 0.8001, 0.6327], ["O", 0.5176, 0.0351, 0.79], ["N", 0.8355, 0.1748, 0.9522], ["B", 0.821, 0.2516, 0.9299], ["O", 0.32, 0.6242, 0.6322], ["N", 0.6883, 0.411, 0.6329], ["Nd", 0.8317, 0.8141, 0.6729], ["O", 0.3379, 0.5055, 0.8433], ["O", 0.85, 0.6843, 0.9632], ["N", 0.5118, 0.0082, 0.6381], ["O", 0.3358, 0.1675, 0.6309], ["Nd", 0.3108, 0.0109, 0.9308], ["O", 0.4843, 0.3034, 0.8306], ["O", 0.9012, 0.6436, 0.7489], ["Nd", 0.1372, 0.6554, 0.7281], ["B", 0.0476, 0.4382, 0.906], ["Nd", 0.6219, 0.355, 0.8781], ["B", 0.3097, 0.4938, 0.632], ["Nd", 0.2073, 0.5345, 0.7969], ["O", 0.7369, 0.2859, 0.8487], ["Nd", 0.0096, 0.3709, 0.6708], ["O", 0.1651, 0.8313, 0.9604], ["O", 0.9211, 0.4291, 0.7158], ["Nd", 0.7767, 0.779, 0.8752], ["Nd", 0.9799, 0.6194, 0.8461], ["Nd", 0.3304, 0.829, 0.6628], ["O", 0.0094, 0.5128, 0.6304], ["B", 0.9341, 0.39, 0.7441], ["O", 0.8622, 0.1911, 0.6365], ["O", 0.2257, 0.4193, 0.6852], ["N", 0.419, 0.0832, 0.8757], ["O", 0.4859, 0.9941, 0.9575], ["B", 0.0188, 0.0731, 0.7072], ["O", 0.0717, 0.1433, 0.732], ["O", 0.6495, 0.7955, 0.6984], ["N", 0.6662, 0.0046, 0.7549], ["B", 0.1819, 0.9657, 0.7035], ["O", 0.1727, 0.1473, 0.7843], ["O", 0.6334, 0.7588, 0.8403], ["Nd", 0.3277, 0.3013, 0.7399]]}, "structure_after_r2scan": {"lattice_angstrom": [[9.567, 5.524, 0.0], [-9.567, 5.524, 0.0], [0.0, 0.0, 47.239]], "sites_fractional": [["Ga", 0.0005, 0.5021, 0.5911], ["Ga", 0.1677, 0.8289, 0.5919], ["Ga", 0.9995, 0.9937, 0.5926], ["Ga", 0.1634, 0.3351, 0.5914], ["Ga", 0.3343, 0.6633, 0.5938], ["Ga", 0.3351, 0.1658, 0.5921], ["Ga", 0.4892, 0.4954, 0.5967], ["Ga", 0.6701, 0.8366, 0.5984], ["Ga", 0.5034, 0.0041, 0.599], ["Ga", 0.6728, 0.3498, 0.5968], ["Ga", 0.8298, 0.6647, 0.5927], ["Ga", 0.8335, 0.1736, 0.5975], ["N", 0.1708, 0.6656, 0.5791], ["N", 0.3348, 0.9971, 0.5807], ["N", 0.164, 0.1652, 0.5807], ["N", 0.3317, 0.499, 0.5791], ["N", 0.5029, 0.8352, 0.5829], ["N", 0.5004, 0.3375, 0.5809], ["N", 0.6604, 0.6649, 0.5828], ["N", 0.835, 0.004, 0.5826], ["N", 0.6672, 0.1745, 0.583], ["N", 0.8362, 0.5044, 0.5789], ["N", 0.9993, 0.8301, 0.5784], ["N", 0.9959, 0.3329, 0.5799], ["Ga", 0.1678, 0.6666, 0.5383], ["Ga", 0.3348, 0.9995, 0.5393], ["Ga", 0.1663, 0.1662, 0.5389], ["Ga", 0.3342, 0.5006, 0.5385], ["Ga", 0.501, 0.8345, 0.5406], ["Ga", 0.5013, 0.3352, 0.5396], ["Ga", 0.6646, 0.6665, 0.5403], ["Ga", 0.8327, 0.0008, 0.5402], ["Ga", 0.6665, 0.168, 0.5409], ["Ga", 0.8327, 0.4999, 0.5384], ["Ga", 0.9997, 0.8326, 0.538], ["Ga", 0.9982, 0.3322, 0.5388], ["N", 0.0, 0.5, 0.5254], ["N", 0.1667, 0.8333, 0.5254], ["N", 0.0, 0.0, 0.5254], ["N", 0.1667, 0.3333, 0.5254], ["N", 0.3333, 0.6667, 0.5254], ["N", 0.3333, 0.1667, 0.5254], ["N", 0.5, 0.5, 0.5254], ["N", 0.6667, 0.8333, 0.5254], ["N", 0.5, 0.0, 0.5254], ["N", 0.6667, 0.3333, 0.5254], ["N", 0.8333, 0.6667, 0.5254], ["N", 0.8333, 0.1667, 0.5254], ["Ga", 0.0, 0.5, 0.484], ["Ga", 0.1667, 0.8333, 0.484], ["Ga", 0.0, 0.0, 0.484], ["Ga", 0.1667, 0.3333, 0.484], ["Ga", 0.3333, 0.6667, 0.484], ["Ga", 0.3333, 0.1667, 0.484], ["Ga", 0.5, 0.5, 0.484], ["Ga", 0.6667, 0.8333, 0.484], ["Ga", 0.5, 0.0, 0.484], ["Ga", 0.6667, 0.3333, 0.484], ["Ga", 0.8333, 0.6667, 0.484], ["Ga", 0.8333, 0.1667, 0.484], ["N", 0.1667, 0.6667, 0.4704], ["N", 0.3333, 1.0, 0.4704], ["N", 0.1667, 0.1667, 0.4704], ["N", 0.3333, 0.5, 0.4704], ["N", 0.5, 0.8333, 0.4704], ["N", 0.5, 0.3333, 0.4704], ["N", 0.6667, 0.6667, 0.4704], ["N", 0.8333, 1.0, 0.4704], ["N", 0.6667, 0.1667, 0.4704], ["N", 0.8333, 0.5, 0.4704], ["N", 0.0, 0.8333, 0.4704], ["N", 1.0, 0.3333, 0.4704], ["Ga", 0.1667, 0.6667, 0.429], ["Ga", 0.3333, 1.0, 0.429], ["Ga", 0.1667, 0.1667, 0.429], ["Ga", 0.3333, 0.5, 0.429], ["Ga", 0.5, 0.8333, 0.429], ["Ga", 0.5, 0.3333, 0.429], ["Ga", 0.6667, 0.6667, 0.429], ["Ga", 0.8333, 1.0, 0.429], ["Ga", 0.6667, 0.1667, 0.429], ["Ga", 0.8333, 0.5, 0.429], ["Ga", 0.0, 0.8333, 0.429], ["Ga", 1.0, 0.3333, 0.429], ["N", 0.0, 0.5, 0.4155], ["N", 0.1667, 0.8333, 0.4155], ["N", 0.0, 0.0, 0.4155], ["N", 0.1667, 0.3333, 0.4155], ["N", 0.3333, 0.6667, 0.4155], ["N", 0.3333, 0.1667, 0.4155], ["N", 0.5, 0.5, 0.4155], ["N", 0.6667, 0.8333, 0.4155], ["N", 0.5, 0.0, 0.4155], ["N", 0.6667, 0.3333, 0.4155], ["N", 0.8333, 0.6667, 0.4155], ["N", 0.8333, 0.1667, 0.4155], ["Ga", 0.0, 0.5, 0.374], ["Ga", 0.1667, 0.8333, 0.374], ["Ga", 0.0, 0.0, 0.374], ["Ga", 0.1667, 0.3333, 0.374], ["Ga", 0.3333, 0.6667, 0.374], ["Ga", 0.3333, 0.1667, 0.374], ["Ga", 0.5, 0.5, 0.374], ["Ga", 0.6667, 0.8333, 0.374], ["Ga", 0.5, 0.0, 0.374], ["Ga", 0.6667, 0.3333, 0.374], ["Ga", 0.8333, 0.6667, 0.374], ["Ga", 0.8333, 0.1667, 0.374], ["N", 0.1667, 0.6667, 0.3605], ["N", 0.3333, 1.0, 0.3605], ["N", 0.1667, 0.1667, 0.3605], ["N", 0.3333, 0.5, 0.3605], ["N", 0.5, 0.8333, 0.3605], ["N", 0.5, 0.3333, 0.3605], ["N", 0.6667, 0.6667, 0.3605], ["N", 0.8333, 1.0, 0.3605], ["N", 0.6667, 0.1667, 0.3605], ["N", 0.8333, 0.5, 0.3605], ["N", 0.0, 0.8333, 0.3605], ["N", 1.0, 0.3333, 0.3605], ["H", 0.3333, 1.0, 0.3389], ["H", 0.1667, 0.1667, 0.3389], ["H", 0.3333, 0.5, 0.3389], ["H", 0.5, 0.8333, 0.3389], ["H", 0.6667, 0.6667, 0.3389], ["H", 0.6667, 0.1667, 0.3389], ["H", 0.8333, 0.5, 0.3389], ["H", 0.0, 0.8333, 0.3389], ["H", 1.0, 0.3333, 0.3389], ["Ga", 0.005, 0.5008, 0.0014], ["Ga", 0.1658, 0.8321, 0.9982], ["Ga", 0.0006, 0.9994, 0.9963], ["Ga", 0.1645, 0.3296, 0.0072], ["Ga", 0.33, 0.6639, 0.0002], ["Ga", 0.3324, 0.1642, 0.0026], ["Ga", 0.4925, 0.4878, 0.003], ["Ga", 0.6647, 0.8273, 0.9985], ["Ga", 0.4984, 0.9972, 0.9958], ["Ga", 0.6718, 0.3332, 0.0018], ["Ga", 0.8388, 0.6678, 0.0007], ["Ga", 0.8287, 0.1605, 0.9918], ["N", 0.1681, 0.6688, 0.0145], ["N", 0.3343, 0.9976, 0.0127], ["N", 0.1661, 0.1642, 0.0145], ["N", 0.3319, 0.4976, 0.015], ["N", 0.4984, 0.8312, 0.012], ["N", 0.502, 0.3279, 0.0153], ["N", 0.6632, 0.6585, 0.0129], ["N", 0.8321, 0.9989, 0.0107], ["N", 0.6675, 0.1617, 0.0113], ["N", 0.8386, 0.5003, 0.0143], ["N", 0.0027, 0.8372, 0.0133], ["N", 0.9942, 0.3257, 0.0122], ["Ga", 0.1671, 0.6681, 0.0551], ["Ga", 0.334, 0.9983, 0.0542], ["Ga", 0.1658, 0.164, 0.0558], ["Ga", 0.3342, 0.5015, 0.0563], ["Ga", 0.5003, 0.8341, 0.0538], ["Ga", 0.5007, 0.3324, 0.056], ["Ga", 0.6671, 0.6668, 0.0546], ["Ga", 0.8337, 0.0009, 0.0528], ["Ga", 0.6668, 0.1644, 0.0533], ["Ga", 0.834, 0.5006, 0.0553], ["Ga", 0.0013, 0.8348, 0.0543], ["Ga", 0.996, 0.3312, 0.0548], ["N", 0.0, 0.5, 0.0685], ["N", 0.1667, 0.8333, 0.0685], ["N", 0.0, 0.0, 0.0685], ["N", 0.1667, 0.3333, 0.0685], ["N", 0.3333, 0.6667, 0.0685], ["N", 0.3333, 0.1667, 0.0685], ["N", 0.5, 0.5, 0.0685], ["N", 0.6667, 0.8333, 0.0685], ["N", 0.5, 0.0, 0.0685], ["N", 0.6667, 0.3333, 0.0685], ["N", 0.8333, 0.6667, 0.0685], ["N", 0.8333, 0.1667, 0.0685], ["Ga", 0.0, 0.5, 0.11], ["Ga", 0.1667, 0.8333, 0.11], ["Ga", 0.0, 0.0, 0.11], ["Ga", 0.1667, 0.3333, 0.11], ["Ga", 0.3333, 0.6667, 0.11], ["Ga", 0.3333, 0.1667, 0.11], ["Ga", 0.5, 0.5, 0.11], ["Ga", 0.6667, 0.8333, 0.11], ["Ga", 0.5, 0.0, 0.11], ["Ga", 0.6667, 0.3333, 0.11], ["Ga", 0.8333, 0.6667, 0.11], ["Ga", 0.8333, 0.1667, 0.11], ["N", 0.1667, 0.6667, 0.1235], ["N", 0.3333, 1.0, 0.1235], ["N", 0.1667, 0.1667, 0.1235], ["N", 0.3333, 0.5, 0.1235], ["N", 0.5, 0.8333, 0.1235], ["N", 0.5, 0.3333, 0.1235], ["N", 0.6667, 0.6667, 0.1235], ["N", 0.8333, 1.0, 0.1235], ["N", 0.6667, 0.1667, 0.1235], ["N", 0.8333, 0.5, 0.1235], ["N", 0.0, 0.8333, 0.1235], ["N", 1.0, 0.3333, 0.1235], ["Ga", 0.1667, 0.6667, 0.1649], ["Ga", 0.3333, 1.0, 0.1649], ["Ga", 0.1667, 0.1667, 0.1649], ["Ga", 0.3333, 0.5, 0.1649], ["Ga", 0.5, 0.8333, 0.1649], ["Ga", 0.5, 0.3333, 0.1649], ["Ga", 0.6667, 0.6667, 0.1649], ["Ga", 0.8333, 1.0, 0.1649], ["Ga", 0.6667, 0.1667, 0.1649], ["Ga", 0.8333, 0.5, 0.1649], ["Ga", 0.0, 0.8333, 0.1649], ["Ga", 1.0, 0.3333, 0.1649], ["N", 0.0, 0.5, 0.1785], ["N", 0.1667, 0.8333, 0.1785], ["N", 0.0, 0.0, 0.1785], ["N", 0.1667, 0.3333, 0.1785], ["N", 0.3333, 0.6667, 0.1785], ["N", 0.3333, 0.1667, 0.1785], ["N", 0.5, 0.5, 0.1785], ["N", 0.6667, 0.8333, 0.1785], ["N", 0.5, 0.0, 0.1785], ["N", 0.6667, 0.3333, 0.1785], ["N", 0.8333, 0.6667, 0.1785], ["N", 0.8333, 0.1667, 0.1785], ["Ga", 0.0, 0.5, 0.2199], ["Ga", 0.1667, 0.8333, 0.2199], ["Ga", 0.0, 0.0, 0.2199], ["Ga", 0.1667, 0.3333, 0.2199], ["Ga", 0.3333, 0.6667, 0.2199], ["Ga", 0.3333, 0.1667, 0.2199], ["Ga", 0.5, 0.5, 0.2199], ["Ga", 0.6667, 0.8333, 0.2199], ["Ga", 0.5, 0.0, 0.2199], ["Ga", 0.6667, 0.3333, 0.2199], ["Ga", 0.8333, 0.6667, 0.2199], ["Ga", 0.8333, 0.1667, 0.2199], ["N", 0.1667, 0.6667, 0.2335], ["N", 0.3333, 1.0, 0.2335], ["N", 0.1667, 0.1667, 0.2335], ["N", 0.3333, 0.5, 0.2335], ["N", 0.5, 0.8333, 0.2335], ["N", 0.5, 0.3333, 0.2335], ["N", 0.6667, 0.6667, 0.2335], ["N", 0.8333, 1.0, 0.2335], ["N", 0.6667, 0.1667, 0.2335], ["N", 0.8333, 0.5, 0.2335], ["N", 0.0, 0.8333, 0.2335], ["N", 1.0, 0.3333, 0.2335], ["H", 0.3333, 1.0, 0.2551], ["H", 0.1667, 0.1667, 0.2551], ["H", 0.3333, 0.5, 0.2551], ["H", 0.5, 0.8333, 0.2551], ["H", 0.6667, 0.6667, 0.2551], ["H", 0.6667, 0.1667, 0.2551], ["H", 0.8333, 0.5, 0.2551], ["H", 0.0, 0.8333, 0.2551], ["H", 1.0, 0.3333, 0.2551], ["B", 0.4375, 0.3108, 0.9515], ["Nd", 0.9521, 0.2906, 0.8518], ["O", 0.8267, 0.9682, 0.8997], ["O", 0.7456, 0.0909, 0.8013], ["B", 0.6385, 0.3086, 0.9382], ["Nd", 0.2031, 0.1923, 0.6599], ["O", 0.3564, 0.798, 0.7101], ["O", 0.9423, 0.1175, 0.6854], ["O", 0.7893, 0.5922, 0.9037], ["Nd", 0.6436, 0.7835, 0.747], ["O", 0.452, 0.4311, 0.964], ["Nd", 0.0206, 0.1363, 0.9203], ["O", 0.213, 0.7682, 0.7738], ["O", 0.0384, 0.0408, 0.9595], ["N", 0.1703, 0.2619, 0.8272], ["O", 0.9299, 0.6912, 0.7974], ["O", 0.2931, 0.769, 0.8205], ["O", 0.043, 0.5106, 0.963], ["Nd", 0.2693, 0.103, 0.8425], ["O", 0.723, 0.5563, 0.8466], ["B", 0.2394, 0.3765, 0.8471], ["O", 0.0166, 0.844, 0.8607], ["O", 0.2233, 0.9357, 0.8078], ["O", 0.6937, 0.3679, 0.9636], ["O", 0.1933, 0.9311, 0.73], ["O", 0.7122, 0.5047, 0.7793], ["O", 0.1501, 0.0483, 0.8893], ["O", 0.4229, 0.4852, 0.635], ["O", 0.0184, 0.9388, 0.6313], ["B", 0.4527, 0.9825, 0.8771], ["O", 0.7008, 0.8563, 0.6372], ["O", 0.1368, 0.8342, 0.9018], ["O", 0.5368, 0.5252, 0.7306], ["O", 0.4971, 0.7075, 0.7877], ["O", 0.0819, 0.6306, 0.6735], ["B", 0.2469, 0.8278, 0.8006], ["O", 0.7139, 0.2678, 0.9207], ["N", 0.9343, 0.2954, 0.9054], ["O", 0.8204, 0.3284, 0.7583], ["N", 0.0666, 0.995, 0.6947], ["Nd", 0.6321, 0.9281, 0.9266], ["O", 0.5609, 0.6797, 0.9039], ["Nd", 0.3475, 0.6175, 0.8859], ["B", 0.8493, 0.613, 0.7754], ["O", 0.2986, 0.6115, 0.9631], ["O", 0.3953, 0.3048, 0.69], ["Nd", 0.5188, 0.2152, 0.6606], ["O", 0.343, 0.1839, 0.9631], ["Nd", 0.5024, 0.5566, 0.6834], ["Nd", 0.6505, 0.2779, 0.7997], ["O", 0.0434, 0.4727, 0.8224], ["Nd", 0.7023, 0.4254, 0.7278], ["B", 0.7576, 0.5462, 0.6476], ["B", 0.6476, 0.0411, 0.7783], ["O", 0.0326, 0.5137, 0.8794], ["O", 0.5054, 0.2451, 0.7501], ["B", 0.2176, 0.2689, 0.7985], ["N", 0.1189, 0.7789, 0.6324], ["N", 0.8593, 0.6835, 0.634], ["O", 0.1655, 0.3571, 0.6305], ["N", 0.0822, 0.4518, 0.7531], ["Nd", 0.9942, 0.6523, 0.9316], ["O", 0.2901, 0.0072, 0.6845], ["O", 0.7268, 0.5681, 0.6764], ["B", 0.0977, 0.9068, 0.8843], ["Nd", 0.5355, 0.8718, 0.8246], ["N", 0.1629, 0.5189, 0.9204], ["Nd", 0.6949, 0.0265, 0.6671], ["Nd", 0.47, 0.0226, 0.733], ["O", 0.8687, 0.9176, 0.7626], ["O", 0.6203, 0.1581, 0.6973], ["Nd", 0.6464, 0.5999, 0.9394], ["O", 0.188, 0.3578, 0.8741], ["N", 0.4733, 0.8735, 0.8803], ["Nd", 0.5525, 0.5459, 0.8146], ["B", 0.1721, 0.5444, 0.9498], ["O", 0.6482, 0.7959, 0.9604], ["Nd", 0.0621, 0.9022, 0.7705], ["B", 0.0615, 0.6371, 0.6448], ["Nd", 0.9196, 0.1479, 0.7626], ["O", 0.3215, 0.3922, 0.786], ["N", 0.5172, 0.3108, 0.9271], ["B", 0.0029, 0.8035, 0.6325], ["O", 0.5214, 0.0337, 0.7863], ["N", 0.8323, 0.162, 0.951], ["B", 0.8319, 0.2468, 0.9283], ["O", 0.3062, 0.6249, 0.6332], ["N", 0.6823, 0.4138, 0.6348], ["Nd", 0.8417, 0.8302, 0.6707], ["O", 0.3482, 0.5108, 0.8404], ["O", 0.8521, 0.676, 0.9624], ["N", 0.5102, 0.0075, 0.6391], ["O", 0.3361, 0.1648, 0.6304], ["Nd", 0.3216, 0.012, 0.9301], ["O", 0.4855, 0.2971, 0.8295], ["O", 0.9012, 0.6464, 0.7479], ["Nd", 0.1305, 0.6654, 0.7272], ["B", 0.0411, 0.4406, 0.9028], ["Nd", 0.6261, 0.3511, 0.8754], ["B", 0.2901, 0.4881, 0.6424], ["Nd", 0.2307, 0.5565, 0.7929], ["O", 0.7671, 0.3253, 0.8435], ["Nd", 0.0066, 0.3744, 0.6684], ["O", 0.1715, 0.8322, 0.9596], ["O", 0.9254, 0.4319, 0.714], ["Nd", 0.7691, 0.7632, 0.8748], ["Nd", 0.9542, 0.6051, 0.8423], ["Nd", 0.3243, 0.8259, 0.663], ["O", 0.0025, 0.5131, 0.6306], ["B", 0.9449, 0.4019, 0.7426], ["O", 0.8498, 0.1996, 0.6369], ["O", 0.2582, 0.4645, 0.6727], ["N", 0.4334, 0.0918, 0.8754], ["O", 0.4907, 0.9928, 0.9563], ["B", 0.0266, 0.0939, 0.7044], ["O", 0.0887, 0.1832, 0.7265], ["O", 0.6552, 0.8008, 0.6967], ["N", 0.673, 0.01, 0.7509], ["B", 0.183, 0.9771, 0.7032], ["O", 0.1601, 0.1497, 0.7818], ["O", 0.6322, 0.7524, 0.8396], ["Nd", 0.3398, 0.3041, 0.7403]]}, "definitions": "The barrier for holes is the channel's valence edge less the insulator's, and that for electrons is the insulator's conduction edge less the channel's. By our own rule, the glass's valence edge passes over one filled level for every 20 anions, which in oxides usually puts it 0.2 to 0.7 eV under the highest, and with nitrogen can put it further. Its conduction edge passes over up to as many empty levels that are spread over fewer than ten atoms.", "run_times": ["r²SCAN and HSE06 on the channel's crystal in our DFT code (4 atoms): 11 s on 16 vCPUs (Intel Xeon).", "melt, quench and vibrations of the glass with PET-MAD, 6 runs (106 atoms): 1,444 to 1,921 s each on 4 vCPUs (AMD EPYC).", "r²SCAN relaxation of the glass in our DFT code, 6 runs (106 atoms): 229 to 517 s each on 16 vCPUs (AMD EPYC, Intel Xeon).", "levels of the glass in our DFT code, once with HSE06 and twice with dielectric-dependent PBE0, 6 runs (106 atoms): 232 to 875 s each on 16 vCPUs (AMD EPYC, Intel Xeon).", "melt and quench of the insulator on the channel with PET-MAD, 10 runs (290 atoms): 1,197 to 2,632 s each on 16 vCPUs (AMD EPYC).", "r²SCAN relaxation of the stack in our DFT code, 10 runs (380 atoms): 529 to 1,975 s each on 16 vCPUs (AMD EPYC, Intel Xeon)."]}